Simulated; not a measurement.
{"formula": "CaCo3B2", "space_group": "P6/mmm", "property": "Bader charges", "method": {"name": "r²SCAN, with Bader's analysis of the density", "program": "our DFT code", "known_error": "In our tests on over 100 crystals, our DFT code's and VASP's mean charges of an element differed by 0.01 e in the median, and by about 0.3 e at most, in perchlorates, where our DFT code's match a calculation with all the electrons."}, "notes": ["A Bader charge is not an oxidation state: in a salt it's usually smaller, and in an alloy it also counts how the atoms share the space.", "Our own script averages the atoms' charges, and gives any maximum of the density on a bond between two like atoms of a non-metal or metalloid to those atoms.", "Electrons between the atoms, as in an electride, count as an atom's unless the density has a maximum there.", "The remaining notes are on the crystal's structure and ground state.", "r²SCAN puts the magnetic metals Cr, Fe and Co too low in energy beside many of their compounds, so one that has been made can seem unstable, most of all where that element is among its competing phases."], "values": {"mean_charges_e": {"Ca": 1.28, "Co": -0.14, "B": -0.43}, "mean_basin_volumes_Å3": {"Ca": 11.4, "Co": 11.8, "B": 8.3}}, "structure": {"cell": {"a": 5.167, "c": 2.739}, "sites": [["Ca", "1a", 0, 0, 0], ["Co", "3g", 0.5, 0, 0.5], ["B", "2c", "1/3", "2/3", 0]], "relaxed_in": "r²SCAN", "starting_structure": "a calculated one, made by putting other elements into a structure from the Materials Project or the Crystallography Open Database and relaxing it with the learned potential PET-OMat"}, "ground_state": {"method": "r²SCAN", "program": "our DFT code", "energy_above_hull_meV_per_atom": 75, "magnetic_order": "none"}, "run_times": {"this_property": ["Our DFT code, r²SCAN single point with Bader charges (6 atoms, 1,800 k-points): 16 s on 4 vCPUs (Intel Xeon)."]}}